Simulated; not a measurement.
{"step": "NH3* → NH2* + H*", "covered_by": "acac*, 3 in the cell, or 1.6 a nm²", "abbreviations": {"acac": "acetylacetonate, C5H7O2"}, "face": "Ir(211)", "about": "Part of a network of reactions for the thermal atomic layer deposition of Ir on itself. The slab was cut from the crystal at rev-vdW-DF2's lattice (a = 3.859 Å), and is 8.5 Å thick, with its lowest 50% of atoms held. It has (111) terraces three atoms wide, between (100) steps. In rev-vdW-DF2's tests of this slab with Cl, CO and an adatom, a finer k-mesh than the energies' moved an energy of adsorption by up to 0.008 eV (0.4%), a wider cell (where the site was the same) by 0.009 eV (0.5%), and more held layers by 0.02 eV (1.2%), where the percentages are of those energies' mean size.", "method": "Plane-wave PAW DFT in our DFT code. rev-vdW-DF2 made the structures and vibrations, from starts that learned potentials proposed, and r²SCAN+rVV10, optB88-vdW and RPBE are single points on those structures. optB88-vdW is close kin to rev-vdW-DF2, so their agreement shows little. RPBE has no dispersion, so it binds large fragments too weakly, to the slab and to each other. A star marks what is adsorbed. Energies are electronic, with no zero-point energy unless they say so. PET-MAD ran with D3 dispersion. The slab is Ir120, with its lowest 60 atoms held, in a cell of 1.82 nm² by 27.5 Å, with a dipole correction. Its k-mesh is 2×2 shifted for structures and 2×2 shifted for energies, which are extrapolated from a Gaussian smearing of 0.2 eV. Each energy had a search for lower electronic states. rev-vdW-DF2's also tested for a magnet, and the other methods have spin only where it found one. In a bond or a structure the slab's atoms are marked (s) and the layer's (l), and z is from the slab's highest atom under the layer alone. Atoms count as bonded within 1.22 times the sum of their covalent radii plus 0.1 Å, and hollows of different stacking aren't told apart. Wavenumbers are with the slab held still, so by the reduced mass the stretch of a bond to one of its atoms is too low, by up to about half where that atom is much the lighter. The layer is held still too, so the stretch of a heavy atom's bond to one of its light atoms can be several times too low. The layer's copies are spectators, and whatever the equation names is added to them. Every structure has that same count, which stay whole on the slab but are arranged anew, and its energy is taken against the layer alone, as its own search arranged it, which needn't be the lowest way. What is added can squeeze the spectators into the rest of a small cell, which can cost more than on a wide face at this coverage. Only a metal atom that is added, bare or in a complex, may bond to spectators, and not if one of its ligands is their like. Any other bond to one counts as another species, and so as another step. Whether such a layer would form, or last at a process's temperature, isn't tested here. Each reactant and product is at its lowest found, in a cell of its own with the whole layer.", "the_layer_alone_in_rev-vdW-DF2": {"copies_by_their_bonds": {"C to 1 Ir (×2); O to 1 Ir (×2)": 2, "C to 1 Ir (×3); O to 1 Ir (×2)": 1}}, "search": "The learned potential PET-MAD began 18 scans and 40 guesses with the bonds half made, tried tops in 112 further arrangements of the spectators, and refined the lowest. DFT tried 3 of its lowest paths, and a lower one may exist. Moves between sites, of the spectators too, are taken to be faster than the step.", "known_errors": ["Against 15 barriers of small molecules on Ru, Rh, Ir and NiAl, derived from measurements (three are those of functionals that match molecular beams, one of them RPBE), the mean absolute error was 0.41 eV (46% of the mean size) in rev-vdW-DF2, 0.50 (55%) in r²SCAN+rVV10, 0.35 (39%) in optB88-vdW and 0.16 (18%) in RPBE. On average rev-vdW-DF2 put the 7 from the gas 0.56 eV (77%) too low, the 5 splittings on the surface 0.29 eV (31%) too low and the 3 recombinations 0.28 eV (22%) too high. In rev-vdW-DF2, 29 differences between them of over 0.2 eV (0.87 on average) were 58% off, and 86% had the right sign. So rev-vdW-DF2 missed our pass mark (0.2 eV and 25%, with differences under 50% off and 85% right in sign). RPBE met it. Trends between faces are barely tested. No measured case had a halogen, a precursor or a large ligand, or was on Mo or a silicide.", "That check is of clean faces. Among spectators only two values were checked, water's binding among O on Ru and CO's barrier to burning among O on Rh (with 0.44 of a layer, against the measured 0.5), and the mean absolute error was 0.18 eV (20% of the mean size) in rev-vdW-DF2, 0.33 (37%) in r²SCAN+rVV10, 0.18 (21%) in optB88-vdW and 0.27 (30%) in RPBE. These are too few for a pass.", "A lower arrangement may exist. A fragment that is no step's reactant has seldom had such a start.", "Of 161 random states and tops on covered faces, a search twice as long from another seed found one lower by over 0.1 eV for 29 (18%), by 1.12 eV at most, and only a higher one for 25. It found one for 1 of the 2 that had none.", "In 14 random cases with no spin in the narrower cells, VASP's r²SCAN+rVV10 gave the saddles' heights over their two ends within 0.008 eV of this program's on average (1.0% of their mean size), and 0.04 eV at worst."], "outcome": "The top is a saddle that was converged on DFT's forces, with a negative curvature along its mode. DFT relaxations from its two sides gave the structures before and after it. Those could stop at 0.05 eV/Å, so either may be a shelf and no true minimum.", "top_above_the_reactants_eV": {"covered": {"rev-vdW-DF2": 1.14, "r²SCAN+rVV10": 1.16, "optB88-vdW": 1.2, "RPBE": 1.16, "range": "0.06 eV, 5% of their mean size (0.06 eV without RPBE)"}, "clean": {"rev-vdW-DF2": 0.92, "r²SCAN+rVV10": 0.9, "optB88-vdW": 0.96, "RPBE": 0.99}}, "top_above_the_free_molecule_eV": {"covered": {"rev-vdW-DF2": -0.31, "r²SCAN+rVV10": -0.47, "optB88-vdW": -0.25, "RPBE": 0.3, "range": "0.77 eV, 232% of their mean size (0.22 eV without RPBE)", "signs": "differ, but only by RPBE's"}, "clean": {"rev-vdW-DF2": -0.54, "r²SCAN+rVV10": -0.73, "optB88-vdW": -0.47, "RPBE": 0.04}}, "top_above_the_products_eV": {"covered": {"rev-vdW-DF2": 1.58, "r²SCAN+rVV10": 1.69, "optB88-vdW": 1.58, "RPBE": 1.58, "range": "0.11 eV, 7% of their mean size (0.11 eV without RPBE)"}, "clean": {"rev-vdW-DF2": 1.53, "r²SCAN+rVV10": 1.61, "optB88-vdW": 1.53, "RPBE": 1.52}}, "reaction_energy_eV": {"covered": {"rev-vdW-DF2": -0.44, "r²SCAN+rVV10": -0.53, "optB88-vdW": -0.38, "RPBE": -0.42, "range": "0.15 eV, 34% of their mean size (0.15 eV without RPBE)", "signs": "agree"}, "clean": {"rev-vdW-DF2": -0.61, "r²SCAN+rVV10": -0.71, "optB88-vdW": -0.57, "RPBE": -0.53}}, "rise_of_the_top_from_the_clean_face_eV": {"rev-vdW-DF2": 0.23, "r²SCAN+rVV10": 0.26, "optB88-vdW": 0.22, "RPBE": 0.25, "range": "0.04 eV, 17% of their mean size (0.04 eV without RPBE)", "signs": "agree"}, "rates": {"about": "By transition-state theory, at kT/h over the highest in free energy of the top and the two sides, with no tunnelling, diffusion or count of equivalent paths. Where two fragments meet, a constant is per site, and is to be multiplied by both coverages. The adsorbate's atoms vibrate harmonically on a rigid slab, with imaginary modes and those under 50 cm⁻¹ raised to that, which understates the entropy of what is loosely bound. They leave out the layer's own vibrations and the entropy of its arrangements.", "°C": [200, 300, 400], "forward": {"rev-vdW-DF2_zero_point_change_to_the_top_eV": -0.19, "rev-vdW-DF2_prefactor_over_the_top_at_300_°C_per_s": "7.1e+12", "log10_rate_constant_per_s": {"rev-vdW-DF2": [2.7, 4.5, 5.8], "r²SCAN+rVV10": [2.5, 4.4, 5.7], "optB88-vdW": [2.1, 4.0, 5.4], "RPBE": [2.5, 4.4, 5.7], "range": [0.6, 0.5, 0.4], "range_without_RPBE": [0.6, 0.5, 0.4]}}, "backward": {"rev-vdW-DF2_zero_point_change_to_the_top_eV": -0.04, "rev-vdW-DF2_prefactor_over_the_top_at_300_°C_per_s": "2.2e+13", "log10_rate_constant_per_s": {"rev-vdW-DF2": [-3.2, -0.2, 1.8], "r²SCAN+rVV10": [-4.3, -1.1, 1.1], "optB88-vdW": [-3.2, -0.2, 1.9], "RPBE": [-3.1, -0.2, 1.9], "range": [1.2, 0.9, 0.8], "range_without_RPBE": [1.1, 0.9, 0.8]}}, "from_the_gas": {"about": "Of an ideal gas that is trapped at every collision, and then either leaves or takes this step, on 15 sites a nm². It assumes a free way to where the path begins, which may be a ready hole in the layer, so the real chance may be orders of magnitude lower.", "collisions_per_site_and_s_at_10_Pa": [20000.0, 18000.0, 16000.0], "log10_chance_per_collision_if_the_way_in_is_free": {"rev-vdW-DF2": [0.0, -0.1, -0.3], "r²SCAN+rVV10": [0.0, 0.0, 0.0], "optB88-vdW": [-0.1, -0.3, -0.5], "RPBE": [-5.3, -4.8, -4.5], "range": [5.3, 4.8, 4.5], "range_without_RPBE": [0.1, 0.3, 0.5]}}}, "in_rev-vdW-DF2": {"apart": {"NH3*": "N to 1 Ir", "H*": "H to 2 Ir", "NH2*": "N to 2 Ir"}, "along_the_path": {"before": {"eV_against_the_top_on_the_structures_mesh": -1.14, "parting_N1–H3_Å": 1.02, "bonded": "N to 1 Ir"}, "top": {"eV_against_the_top_on_the_structures_mesh": 0.0, "parting_N1–H3_Å": 1.41, "bonded": "N to 2 Ir; H to 1 Ir"}, "after": {"eV_against_the_top_on_the_structures_mesh": -1.34, "parting_N1–H3_Å": 2.88, "bonded": "N to 2 Ir; H to 2 Ir"}}, "at_the_top": {"bonds_to_the_slab_Å": {"N1–Ir(s)": [2.1, 2.4], "H3–Ir(s)": [1.7]}, "own_bonds_Å": {"N1–H2": 1.02, "N1–H4": 1.03}, "bader_charge_e": -0.01, "bader_charges_e": {"N1": -0.95, "H2": 0.39, "H3": 0.14, "H4": 0.4}, "work_function_eV": {"the_layer_alone": 3.96, "with_it": 3.71}, "wavenumbers_cm-1": "1142i 77 163 342 448 647 873 987 1459 1748 3326 3440", "to_the_nearest_spectators_Å": ["H3–O(l) 3.44", "H4–O(l) 3.50", "H2–H(l) 4.52"], "structure_Å": "N1 0.00 0.00 1.62; H2 -0.62 -0.08 2.42; H3 0.47 -1.31 1.44; H4 0.91 0.39 1.89; Ir(s) -0.77 1.04 -0.04; Ir(s) -0.22 -1.70 -0.07; O(l) 0.22 -4.69 2.05; O(l) 2.87 3.23 1.34; H(l) -4.80 -1.81 2.22"}}, "notes": ["Some of the clean face's values are from a cell of another width."], "doubts": ["The barrier to getting through the layer from the gas has no estimate here, and may be what limits this step."], "notes_on_the_results": {"doubts": ["The top is taken against the reactant's rearranged layer too."]}, "run_times": ["a search for a fragment's layers with the learned potential PET-MAD (260 atoms): 10,130 s on 16 vCPUs (AMD EPYC).", "anneals by molecular dynamics, and relaxations with a learned potential, and not DFT (162 atoms): 131 s on one shared H100.", "relaxations with a learned potential, and not DFT (162 atoms): 2 s on one shared H100.", "rev-vdW-DF2 relaxation of a slab in our DFT code, 5 runs (162 atoms): 329 to 1,694 s each on 16 vCPUs (AMD EPYC).", "rev-vdW-DF2 single point on a slab in our DFT code, with a search for lower electronic states, 6 runs (162 to 166 atoms): 196 to 1,807 s each on 16 vCPUs (AMD EPYC, Intel Xeon).", "a search for a fragment's poses with the learned potential PET-MAD (124 atoms): 221 s on 16 vCPUs (Intel Xeon).", "a search for a step's saddles with the learned potential PET-MAD, 2 runs (124 to 166 atoms): 1,460 to 2,324 s each on 16 vCPUs (AMD EPYC).", "a search for a fragment's poses among spectators with the learned potential PET-MAD (166 atoms): 1,601 s on 16 vCPUs (Intel Xeon).", "rev-vdW-DF2 search for a saddle and its ends in our DFT code, with the learned potential PET-MAD choosing the steps (166 atoms): 4,021 s on 16 vCPUs (Intel Xeon).", "r²SCAN+rVV10 single point on a slab in our DFT code, with a search for lower electronic states, 3 runs (162 to 166 atoms): 281 to 373 s each on 16 vCPUs (AMD EPYC).", "optB88-vdW single point on a slab in our DFT code, with a search for lower electronic states, 3 runs (162 to 166 atoms): 131 to 160 s each on 16 vCPUs (AMD EPYC).", "RPBE single point on a slab in our DFT code, with a search for lower electronic states, 3 runs (162 to 166 atoms): 85 to 107 s each on 16 vCPUs (AMD EPYC).", "rev-vdW-DF2 force constants of an adsorbate by finite differences in our DFT code (166 atoms): 3,403 s on 16 vCPUs (Intel Xeon)."]}